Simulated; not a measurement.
{"formula": "KHg2O2I", "space_group": "P6_222", "property": "lattice thermal conductivity", "of": {"temperature_K": 600}, "method": {"name": "the phonons' Boltzmann equation with three-phonon, four-phonon and isotope scattering, and wave-like tunnelling between branches, on forces from r²SCAN+rVV10", "program": "The DFT code, phono3py 4.13 and FourPhonon 1.3, with our own scripts for the force constants", "known_error": "In our tests near 300 K, some in PBEsol, crystals that were too anharmonic for this method or had imaginary modes came out at 0.3 to 4 times the measured value."}, "notes": ["The crystal is taken as perfectly ordered, and any mixing of its elements on one kind of site, as in a solid solution, would usually lower the conductivity, and greatly if their masses differ widely.", "Wavevectors q are in the reciprocal axes of the conventional cell.", "The values leave out spin–orbit coupling.", "The remaining notes are on the crystal's structure and ground state.", "The gap in r²SCAN+rVV10 is typically 20 to 30% too narrow, by our tests.", "With spin–orbit coupling a gap in r²SCAN+rVV10 is usually too narrow, so it needn't be nearer the real one than the gap without."], "caution": "Some of these results are doubtful; see the notes after them.", "values": {"conductivity_W_per_m_K": null}, "structure": {"cell": {"a": 6.869, "c": 10.719}, "sites": [["K", "3a", 0, 0, 0], ["Hg", "6f", 0.5, 0, 0.1681], ["O", "6j", 0.1624, 0.3248, 0.5], ["I", "3d", 0.5, 0, 0.5]], "relaxed_in": "r²SCAN+rVV10", "starting_structure": "a guess, made by putting other elements into another crystal's structure, and relaxing or resizing it with learned potentials"}, "ground_state": {"method": "r²SCAN+rVV10", "program": "dft", "energy_above_hull_meV_per_atom": 0, "magnetic_order": "none"}, "notes_on_the_results": {"notes": ["The conductivity isn't settled, since at 600 K the calculated widths of its phonons are on average 11.9% of their frequencies, and we trust this perturbation theory only up to 8%. Without four-phonon scattering, whose calculated rates are unsure once they are so high, the mean width would be 7.4%. The fitted force constants give no imaginary phonon.", "The solution itself came to 0.68 W/(m K), as a mean over directions. That and the figures below may be far off, and count as no values. In our tests, crystals that were too anharmonic mostly came out at 0.4 to 0.9 times their measured conductivities, but CuI at 4 times. The force constants were fitted to the forces in 78 randomly displaced supercells, with Born charges found by perturbation theory with r²SCAN.", "By direction, the solution came to 0.87 W/(m K) in the plane of a and b, and 0.29 along c.", "The heat capacity is 1.64 MJ/(m³ K). In displacements as large as classical thermal motion's, the cubic forces are 29% of the harmonic ones. The strongest bonds set that figure, which says little of a loosely held atom. Over all the modes, most of which carry little heat, the phonons' widths are on average 11.9% of their frequencies, and would be 7.4% without four-phonon scattering. Four-phonon collisions make 36% of the scattering of those that carry the heat.", "Half of the heat is carried by phonons below 55 cm⁻¹, and nine tenths below 241, in a spectrum that reaches 672 and whose widest gap runs from 286 to 424. Half is carried by free paths of over 2.3 nm, in modes that hold 4.0% of the heat capacity. Half is carried by phonons that are faster than 1.4 km/s, and half by those that live longer than 1.6 ps. These medians follow whichever modes still carry the heat, so more scattering can raise them. Those figures are of the mean over directions. In the worst one, half of the heat is carried by modes that hold 0.71% of the heat capacity, and the carriers' velocities have a median component that way of 1.1 km/s, and their lifetimes a median of 3.1 ps. In the best, those are 2.5%, 1.2 km/s and 1.5 ps.", "By frequency, in steps of 100 cm⁻¹ from zero, the shares of the heat are 76, 13, 2, 0, 3 and 2%, with 3% above 600. By branch, counted from the lowest at each wavevector, the first 6 carry 11, 11, 4, 5, 4 and 5%, and the other 48 together 61%.", "These are the 8 modes with the largest shares of the heat on this mesh of 405 wavevectors, each with its number of equivalent wavevectors, its frequency, speed and lifetime, and their joint share: branch 2 at q = (1/9, 0, 0), ×6, 9 cm⁻¹, 1.4 km/s, 22 ps, 3.0%; branch 1 at q = (1/9, 0, 1/5), ×12, 10 cm⁻¹, 1.3 km/s, 15 ps, 3.0%; branch 5 at q = (1/9, 0, 1/5), ×12, 22 cm⁻¹, 2.0 km/s, 4.0 ps, 2.0%; branch 2 at q = (1/9, 0, 1/5), ×12, 12 cm⁻¹, 1.4 km/s, 8.0 ps, 1.8%; branch 20 at q = (2/9, 1/9, 1/5), ×24, 67 cm⁻¹, 2.4 km/s, 1.7 ps, 1.7%; branch 20 at q = (2/9, 1/9, 2/5), ×24, 67 cm⁻¹, 2.4 km/s, 1.7 ps, 1.7%; branch 24 at q = (1/3, 1/9, 2/5), ×24, 85 cm⁻¹, 3.0 km/s, 1.1 ps, 1.6%; branch 24 at q = (1/3, 1/9, 1/5), ×24, 86 cm⁻¹, 3.0 km/s, 1.0 ps, 1.5%. The modes nearest Γ also stand for the longer waves that the mesh misses, so their shares, and those of the lowest frequencies, depend on the mesh. The four-phonon rates are sampled at random, so the lifetime and share of a mode that is scattered mostly that way can be far off.", "It would be 41% higher without four-phonon scattering, the same with one isotope of each element, and the same by relaxation times, which treat every collision as resisting the flow. Tunnelling between modes gives 46% of it, or 0.31 W/(m K), which is left out of the shares of the heat above. Our own correction for the longest sound waves, which phono3py's mesh samples poorly, gives 3% of the conductivity. In grains of 100 nm, whose walls scatter every phonon, it is 0.66 W/(m K), or 97% as much. That includes 0.31 W/(m K) of tunnelling, which was calculated again with the walls' scattering added to the modes' widths. Of the heat in those grains, tunnelling aside, half is carried below 63 cm⁻¹ and nine tenths below 247, and the lowest three branches carry 23%. With tunnelling, the conductivity within such a grain is 0.85 W/(m K) along a, 0.85 along b and 0.28 along c. Tunnelling isn't calculated again for the mean values without four-phonon scattering and with one isotope of each element, but is held at 0.31 W/(m K).", "By the fitted force constants, the lowest optical mode at Γ is 18 cm⁻¹, moving the atoms mostly perpendicular to c, with 74% of its kinetic energy on Hg and 15% on I; and the lowest mode of the waves that double the cell, at A, is 10 cm⁻¹, moving the atoms mostly perpendicular to c, with 76% of its kinetic energy on Hg and 14% on I. Under 40 cm⁻¹ the fit can be off by tens of cm⁻¹, and can hide a weak instability. A mode can be low because its atoms are heavy, so these shares needn't show which atom is held most loosely.", "At 600 K its phonons are strongly damped. Heat then also shifts their frequencies, which is left out, and can change the value by a third or more.", "A separate calculation of its harmonic spectrum, by frozen waves, found no imaginary mode at its own wavevectors."]}, "run_times": {"this_property": ["Drawing of randomly displaced supercells: 1 s on 4 vCPUs (AMD EPYC).", "r²SCAN+rVV10 single point, 68 runs: from 7 s (72 atoms, 2 k-points) to 50 s (90 atoms, 2 k-points) on 16 vCPUs, summing to 18 min.", "r²SCAN+rVV10 single point, 14 runs: from 10 s (54 atoms, 1 k-point) to 19 s (54 atoms, 2 k-points) on 4 vCPUs, summing to 3.5 min.", "r²SCAN DFPT permittivity and Born charges with their ground state (18 atoms, 48 k-points, further k-points of its own for the field's response): 27 s on 16 vCPUs (Intel Xeon).", "phono3py and FourPhonon, phonon Boltzmann transport with three-phonon scattering and randomly sampled four-phonon processes, after a fit of force constants to given forces (18 atoms, 405 three-phonon q-points): 3.1 min on 16 vCPUs (AMD EPYC).", "Together these used 5.9 vCPU-hours."]}}